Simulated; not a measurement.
{"formula": "KLiB2Br8", "space_group": "R-3", "property": "refractive index and optical absorption", "method": {"name": "r²SCAN+rVV10 by independent particles, moved to HSE06's gap, without excitons, local fields, phonons or spin–orbit coupling", "program": "dft", "known_error": "In our tests on 54 crystals with direct gaps over 1.2 eV, it missed the refractive index measured below the gap by 3% on average, while Abbe numbers were about a quarter too high, and absorption near the edge was often only half the measured."}, "notes": ["The onsets rest on HSE06's gap, which is too narrow in such halides, and leave out excitons, which lower a real edge and so take back part of that error. In our tests on five, that gap lay from 1.5 eV under the measured edge of absorption to 0.3 above it.", "Coordinates of k are in the reciprocal axes of the conventional cell.", "The remaining notes are on the crystal's structure and ground state.", "The gap of a halide in r²SCAN+rVV10 is typically 25 to 35% too narrow, by our tests."], "caution": "Some of these results are doubtful; see the notes after them.", "structure": {"cell": {"a": 6.285, "c": 27.306}, "sites": [["K", "3a", 0, 0, 0], ["Li", "3b", 0, 0, 0.5], ["B", "6c", 0, 0, 0.2509], ["Br", "6c", 0, 0, 0.3246], ["Br", "18f", 0.0089, 0.3107, 0.7727]], "relaxed_in": "r²SCAN+rVV10", "starting_structure": "a calculated one from the Alexandria database"}, "values": {"refractive_index_at_long_wavelengths": 1.84, "electronic_permittivity": 3.38, "refractive_index_at_589_nm": 1.87, "refractive_index_at_589_nm_by_polarisation": {"across c": 1.87, "along c": 1.86}, "birefringence_at_long_wavelengths": 0.011, "birefringence_at_589_nm": 0.012, "abbe_number": 38, "onset_of_direct_absorption_at_1_per_μm_eV": 6.0, "onset_above_band_gap_eV": 0.05, "onset_of_direct_absorption_at_10_per_μm_eV": 6.37, "direct_absorption_at_589_nm_per_μm": 0, "efficiency_of_an_ideal_solar_cell_0.5_μm_thick_by_direct_absorption_percent": 0.0}, "ground_state": {"method": "r²SCAN+rVV10", "program": "dft", "energy_above_hull_meV_per_atom": 17, "magnetic_order": "none"}, "notes_on_the_results": {"notes": ["Every transition is moved up by 0.84 eV, which makes the least direct gap 5.97 eV, as in HSE06. That is also its band gap, to within 0.02 eV.", "The transition across r²SCAN+rVV10's least direct gap, at a point near k = (0.61, −0.33, 1.31), is weak: its Kane energy 2|p|²/m is 0.11 eV, as a mean over polarisations (0.03 across c and 0.28 along c). The first transition at that point whose mean Kane energy is 1 eV or more lies 1.22 eV higher.", "The polarisations' onsets lie close together: their spread, from where one reaches 1 per μm to where all do, is 0.06 eV.", "Up to 13 eV, the mean ε₂, smoothed by 0.1 eV, has peaks of 4.9 at 8.3 eV and 6.4 at 9.8 eV.", "Spin–orbit coupling, which is left out, narrows the least direct gap by 0.06 eV, and may move the onsets by as much."]}, "run_times": {"this_property": ["HSE06 single point with band energies (12 atoms, 25 k-points, bands at 7 k-points): 19 s on 16 vCPUs (Intel Xeon).", "r²SCAN+rVV10 single point with independent-particle optics (12 atoms, 64 k-points, 94 bands, k·p interpolation between the k-points): 51 s on 4 vCPUs (Intel Xeon).", "r²SCAN+rVV10 single point with independent-particle optics (12 atoms, 64 k-points, 1 k-point for the optics, 32 empty bands): 41 s on 4 vCPUs (Intel Xeon).", "Together these used 11 vCPU-minutes."]}}